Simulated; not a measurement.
{"formula": "La3AsN", "space_group": "C2/m", "property": "electric field gradients and quadrupole couplings", "method": {"name": "r²SCAN+rVV10", "program": "dft", "known_error": "These runs use the DFT code's usual PAW data, as the ground state did."}, "notes": ["The gradients are for atoms at rest. Vzz is the tensor's principal value of largest size. A coupling is the size of eQVzz/h, for the isotope's tabulated quadrupole moment Q (Stone, IAEA, INDC(NDS)-0833, 2021). A site's number counts its element's sites in the structure's order.", "At La1, La2, La3 and N, a coarser mesh of k-points may change the gradient by up to a quarter, or by 0.04 × 10²¹ V/m² where it is small.", "The gradients are those of the magnetic state, whose order, uneven filling of the orbitals or slight distortion can give a site a gradient or an asymmetry that the structure's symmetry forbids. Where it makes a site's atoms differ, the largest is given. An NQR line leaves out the hyperfine field of that order, which would split it.", "The remaining notes are on the crystal's structure and ground state.", "r²SCAN+rVV10 can give a metal moments that are too large, or that the real one lacks, and can choose the wrong order."], "values": {"sites": {"La1": {"Vzz_1e21_V_per_m2": -16.9, "asymmetry": 0.69, "isotope": "139La", "quadrupole_coupling_size_MHz": 84.3, "highest_NQR_line_MHz": 17.2}, "La2": {"Vzz_1e21_V_per_m2": 11.1, "asymmetry": 0.36, "isotope": "139La", "quadrupole_coupling_size_MHz": 55.1, "highest_NQR_line_MHz": 11.6}, "La3": {"Vzz_1e21_V_per_m2": 21.0, "asymmetry": 0.79, "isotope": "139La", "quadrupole_coupling_size_MHz": 105, "highest_NQR_line_MHz": 21.0}, "As": {"Vzz_1e21_V_per_m2": 4.78, "asymmetry": 0.33, "Vzz_axis": "towards a neighbouring La", "isotope": "75As", "quadrupole_coupling_size_MHz": 35.9, "highest_NQR_line_MHz": 18.3}, "N": {"Vzz_1e21_V_per_m2": 1.44, "asymmetry": 0.76, "isotope": "14N", "quadrupole_coupling_size_MHz": 0.713, "highest_NQR_line_MHz": 0.67}}}, "structure": {"cell": {"a": 16.217, "b": 4.116, "c": 8.387, "beta": 96.73}, "sites": [["La", "4i", 0.0402, 0, 0.3147], ["La", "4i", 0.1563, 0, 0.972], ["La", "4i", 0.3296, 0, 0.38], ["As", "4i", 0.3129, 0, 0.7561], ["N", "4i", 0.0899, 0, 0.5927]], "relaxed_in": "r²SCAN+rVV10", "starting_structure": "a calculated one from the Alexandria database"}, "ground_state": {"method": "r²SCAN+rVV10", "program": "dft", "energy_above_hull_meV_per_atom": 104, "magnetic_order": "antiferromagnetic"}, "run_times": {"this_property": ["r²SCAN+rVV10 single point with electric field gradients (20 atoms, 400 k-points, spin-polarised): 5.6 min on 16 vCPUs (Intel Xeon).", "r²SCAN+rVV10 single point with electric field gradients on a coarser k-mesh as a check (20 atoms, 180 k-points, spin-polarised): 3.4 min on 16 vCPUs (Intel Xeon).", "Together these used 2.4 vCPU-hours."]}}